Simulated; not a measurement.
{"formula": "Nb2Ru5SiB2", "space_group": "P4/mbm", "property": "Bader charges", "method": {"name": "r²SCAN, with Bader's analysis of the density", "program": "our DFT code", "known_error": "In our tests on over 100 crystals, our DFT code's and VASP's mean charges of an element differed by 0.01 e in the median, and by about 0.3 e at most, in perchlorates, where our DFT code's match a calculation with all the electrons."}, "notes": ["Sites are numbered by element in the order of the structure's list, and are given only where an element's atoms differ by 0.05 e or more.", "A Bader charge is not an oxidation state: in a salt it's usually smaller, and in an alloy it also counts how the atoms share the space.", "Our own script averages the atoms' charges, and gives any maximum of the density on a bond between two like atoms of a non-metal or metalloid to those atoms.", "Electrons between the atoms, as in an electride, count as an atom's unless the density has a maximum there."], "values": {"mean_charges_e": {"Nb": 1.37, "Ru": -0.54, "Si": 0.53, "B": -0.29}, "charges_of_unlike_sites_e": {"Ru1": -0.44, "Ru2": -0.56}, "mean_basin_volumes_Å3": {"Nb": 12.4, "Ru": 15.0, "Si": 10.7, "B": 7.2}}, "structure": {"cell": {"a": 9.218, "c": 2.941}, "sites": [["Nb", "4g", 0.1768, 0.6768, 0], ["Ru", "2c", 0, 0.5, 0.5], ["Ru", "8j", 0.0671, 0.2113, 0.5], ["Si", "2a", 0, 0, 0], ["B", "4g", 0.3754, 0.8754, 0]], "relaxed_in": "r²SCAN", "starting_structure": "a calculated one from the Alexandria database"}, "ground_state": {"method": "r²SCAN", "program": "our DFT code", "energy_above_hull_meV_per_atom": 0, "magnetic_order": "none"}, "run_times": {"this_property": ["Our DFT code, r²SCAN single point with Bader charges (20 atoms, 352 k-points): 20 s on 16 vCPUs (AMD EPYC)."]}}